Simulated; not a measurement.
{"formula": "BN", "space_group": "R3m", "property": "Seebeck coefficient against doping and temperature", "of": {"carriers": "electrons"}, "method": {"name": "Boltzmann equation at a constant relaxation time, on HSE06's bands with spin–orbit coupling, as our own script fitted them to its levels and r²SCAN's", "program": "The DFT code and BoltzTraP2 26.3.1", "known_error": "In our only tests with gaps over 1 eV in r²SCAN, on three oxides and TiCoSb, whose gaps reach 2.2 eV, it fell short of all 14 measured coefficients, typically by a third."}, "notes": ["BoltzTraP2 interpolated the bands from 790 k-points that symmetry leaves distinct, and misses further points near the edges by about 1 meV.", "Each mass is that of one parabolic band with as many electrons and the same conductivity or Seebeck coefficient.", "The values without an axis are for grains of all orientations side by side.", "While one sign of carrier conducts, the coefficient depends on how the relaxation time changes with energy, and not on its length. The second set of values has scattering in proportion to the density of states, which in doped crystals missed measurements by more, nearly always falling short, and sometimes had the wrong sign.", "Doping only moves the Fermi level in the static crystal's bands, which is crude at 10²¹ per cm³. Phonon drag and polarons are left out, and whether the crystal can be so doped or so heated isn't calculated.", "The remaining notes are on the crystal's structure and ground state.", "The gap in r²SCAN+rVV10 is typically 20 to 30% too narrow, by our tests."], "caution": "Some of these results are doubtful; see the notes after them.", "structure": {"cell": {"a": 2.5, "c": 9.759}, "sites": [["B", "3a", 0, 0, 0], ["N", "3a", 0, 0, 0.333]], "relaxed_in": "r²SCAN+rVV10", "starting_structure": "a calculated one from the Materials Project"}, "values": {"net_doping_per_cm3": [1e+18, 1e+19, 1e+20, 1e+21], "seebeck_coefficient_microvolt_per_K": {"300 K": [-553, -356, -171, -50], "600 K": [-646, -448, -255, -97], "900 K": [-703, -505, -309, -137]}, "seebeck_coefficient_with_scattering_by_density_of_states_microvolt_per_K": {"300 K": [-502, -306, -130, -28], "600 K": [-594, -396, -206, -57], "900 K": [-646, -448, -253, -84]}, "seebeck_coefficient_by_axis_microvolt_per_K": {"a": {"300 K": [-553, -356, -172, -51], "600 K": [-646, -449, -256, -97], "900 K": [-704, -506, -310, -138]}, "c": {"300 K": [-553, -356, -171, -49], "600 K": [-644, -446, -253, -94], "900 K": [-699, -501, -305, -131]}}, "conductivity_over_relaxation_time_1e18_per_ohm_m_s": {"300 K": [0.057, 0.57, 5.7, 54], "600 K": [0.056, 0.56, 5.5, 53], "900 K": [0.054, 0.54, 5.4, 51]}, "conductivity_over_relaxation_time_by_axis_1e18_per_ohm_m_s": {"a": {"300 K": [0.067, 0.67, 6.7, 64], "600 K": [0.066, 0.66, 6.5, 63], "900 K": [0.064, 0.64, 6.4, 61]}, "c": {"300 K": [0.037, 0.37, 3.6, 34], "600 K": [0.036, 0.36, 3.5, 33], "900 K": [0.034, 0.34, 3.4, 32]}}, "fermi_level_above_the_conduction_band_bottom_eV": {"300 K": [-0.1, -0.04, 0.04, 0.21], "600 K": [-0.26, -0.14, -0.01, 0.2], "900 K": [-0.44, -0.26, -0.07, 0.18]}, "conductivity_mass_in_electron_masses": {"300 K": [0.49, 0.49, 0.5, 0.53], "600 K": [0.51, 0.51, 0.51, 0.53], "900 K": [0.52, 0.52, 0.52, 0.55]}, "seebeck_mass_in_electron_masses": {"300 K": [1.6, 1.6, 1.6, 1.7], "600 K": [1.6, 1.6, 1.6, 1.7], "900 K": [1.7, 1.7, 1.7, 1.8]}, "highest_power_factor_over_relaxation_time_1e10_W_per_m_K2_s": {"300 K": 17, "600 K": 50, "900 K": 96}, "doping_at_that_power_factor_per_cm3": {"300 K": 2e+20, "600 K": 6e+20, "900 K": 1e+21}, "seebeck_coefficient_at_that_power_factor_microvolt_per_K": {"300 K": -129, "600 K": -126, "900 K": -137}, "gap_of_these_bands_eV": 5.4}, "ground_state": {"method": "r²SCAN+rVV10", "program": "dft", "energy_above_hull_meV_per_atom": 0, "magnetic_order": "none"}, "notes_on_the_results": {"notes": ["The bands are r²SCAN's, corrected by a fit to HSE06's own levels at 88 k-points. Near the edges the fit misses a point that is left out of it by about 1 meV, on average.", "The bands have a gap of 5.40 eV, against a gap of 4.66 eV in r²SCAN with spin–orbit coupling.", "Within 0.3 eV of their bottom, the conduction bands have minima at the zone-boundary point k = (0, 0.5, 1) (3 valleys). Here k is in the reciprocal axes of the conventional cell. Valleys with a barrier of under 15 meV between them count as one.", "The highest power factor is sought among the dopings of 10¹⁷ to 10²¹ per cm³ that give the coefficient the carriers' own sign, and leave the Fermi level within 0.5 eV of the gap. At 900 K it is still rising at one of those limits."]}, "run_times": {"this_property": ["r²SCAN single point, 2 runs (2 atoms): 5 s (675 k-points) and 6 s (2,560 k-points) on 4 vCPUs (AMD EPYC).", "r²SCAN single point with band energies, 3 runs (2 atoms, 675 k-points): from 4 s to 5 s (both of those: bands at 30 k-points) on 4 vCPUs (AMD EPYC), summing to 14 s.", "r²SCAN+SOC single point with band energies, 5 runs (2 atoms, 675 k-points): from 5 s (bands at 9 k-points) to 10 s (bands at 264 k-points) on 4 vCPUs (AMD EPYC), summing to 38 s.", "Gaussian-process model of a hybrid's correction to the bands, 3 runs: 2 s each on 4 vCPUs (AMD EPYC), summing to 6 s.", "HSE06+SOC single point with band energies, 2 runs (2 atoms, 320 k-points, light settings): 12 s (bands at 28 k-points) and 14 s (bands at 20 k-points) on 16 vCPUs (Intel Xeon).", "BoltzTraP2, band interpolation and Boltzmann transport (2 atoms, 4 bands, 790 irreducible k-points): 31 s on 4 vCPUs (AMD EPYC).", "BoltzTraP2, band interpolation and search for valleys (2 atoms, 4 bands, 790 irreducible k-points): 27 s on 4 vCPUs (AMD EPYC).", "Together these used 15 vCPU-minutes."]}}